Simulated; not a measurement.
{"subject": "Diffusion of one Rh adatom at an A step (with a square microfacet), with Sn in every second site of its edge, of Rh(111)", "series": ["Rh adatoms at an A step (with a square microfacet) of Rh(111), with a solute in its edge, in which the solute changes"], "substrate": "The cell has Rh₇₈Sn₂ and one adatom, in 10.69 × 11.02 Å at 90°, and is 24.1 Å high. It was cut from the fcc crystal (a = 3.780 Å in PBEsol), with close-packed rows along x, and its lowest 40 atoms are held. The slab is the vicinal (3 2 2) face, whose straight steps have no kinks and lie only four or five rows apart. The added element's arrangement is a chosen model, and wasn't compared with others, such as mixed, clustered or misfitted ones. The clean slab was relaxed in each semilocal method, also from one random shake, which found nothing lower by over 0.02 eV. No other reconstruction was tried, whatever the real face does.", "method": {"PBEsol": "Plane-wave PAW in the DFT code, with a cutoff of 420 eV (the middle of a smooth one), 3 × 3 k-points centred on Γ, Gaussian smearing of 0.15 eV extrapolated to zero, and a dipole correction. Spin is collinear, with a free moment. Each site and saddle is converged to 0.03 eV/Å on DFT's own forces, and each saddle's DFT curvature along its path is negative or nearly zero, unless a doubt says otherwise. Forces had an SCF tolerance of 1e-6 eV an atom, which is looser than the default. Each energy had the default, and the program's search for lower electronic states. In a magnetic slab that search keeps the order of the slab's moments.", "r²SCAN+rVV10": "Converged in the same way at its own lattice constant (+0.2%), with a cutoff of 450 eV. Its points began at PBEsol's, and it had no search of its own for other sites or paths.", "RPBE": "Converged in the same way at its own lattice constant (+1.9%), with a cutoff of 420 eV. Its points began at PBEsol's, and it had no search of its own for other sites or paths.", "search": "The learned potential PET-MAD-S v1.6.0, corrected to this case's 48 PBEsol points, proposed the structures. From 22 unlike places it found 9 sites and traced 6 paths between sites, and 6 exchanges with one surface atom, of which DFT followed the lowest if it came within about 0.6 eV of the hops. Every energy here is DFT's, but which sites a saddle joins, and the stability of each point in other directions, rest on that corrected potential.", "left_out": "The energies have no zero-point or thermal part, and no spin–orbit coupling. The cell is neutral, and the surface has no defects but those named."}, "known_errors": ["Against 5 measured barriers along steps, r²SCAN+rVV10's median error is 35% (0.27 eV), and against 10 measured Ehrlich–Schwoebel barriers it is 0.15 eV (120% of their mean size), with 0.68 eV the worst. PBEsol's are 39% and 136%, and RPBE's 30% and 98%. Always guessing the median measured value would err by 18% and 0.05 eV (44%), so both miss our marks. It was noticed afterwards that one measured descent probably counts from a trap at the step's brink. Counted so, r²SCAN+rVV10's median error falls to 0.10 eV (85%), which still misses. Real steps have kinks, at which descent can be easier. On flat faces, mostly of metals, r²SCAN+rVV10's barriers have a median error of 26% against 87 measurements, which misses our mark of 20%.", "Against 26 measured adsorption energies of metal atoms, nearly all on metals, r²SCAN+rVV10's median error is 26% (0.53 eV; always guessing the measured median gives 15%), and it binds too strongly in 21. That misses our mark of 10%.", "A harder search from other starts, begun on another potential, was made for 7 random cases of this sort (1 slower one had not ended, and may do worse). It changed none of 27 barriers by over 0.03 eV, and 1 more had a value in only one of the searches. Rearranged structures are only met by chance, and it met one over 0.1 eV below the usual search's lowest in none of those cases.", "In 4 random cases at steps, one more layer with a finer k-mesh and more vacuum changed barriers by a mean of 0.02 eV (4% of their mean size) and at most 0.05 eV, and adsorption energies by a mean of 0.01 eV (1% or less of their mean size) and at most 0.01 eV. It changed one case's Ehrlich–Schwoebel barriers by more, from +0.09 to -0.06 eV by a hop, and from -0.07 to -0.16 by exchange. Wider terraces weren't tried. "], "meanings": "An adsorption energy is from the clean slab and the free atom, and is negative where the atom binds. The terrace's hop runs along the step, between the first and second rows behind the edge's own. A barrier for descending counts from the lowest site at the brink, or from the terrace's if the brink has none. An Ehrlich–Schwoebel barrier is the descent's saddle less that of the terrace's hop. In an exchange the adatom takes the place of an atom of the edge, and pushes it out to the step's foot. Exchange on the terrace and along the foot isn't covered, though on some (100) faces it is the terrace's easier move.", "doubts": ["Some of these results are doubtful; see the notes after them."], "energies_eV": {"barrier for hopping on the terrace": {"PBEsol": 0.137, "r²SCAN+rVV10": 0.126, "RPBE": 0.123}, "barrier for hopping along the step's foot": {"PBEsol": 0.703, "r²SCAN+rVV10": 0.656, "RPBE": 0.602}, "barrier for descending by a hop": {"PBEsol": 1.002, "r²SCAN+rVV10": 0.859, "RPBE": 0.753}, "Ehrlich–Schwoebel barrier, by a hop": {"PBEsol": 0.861, "r²SCAN+rVV10": 0.807, "RPBE": 0.632}, "barrier for descending by exchange": {"PBEsol": 0.166, "r²SCAN+rVV10": 0.137, "RPBE": 0.179}, "Ehrlich–Schwoebel barrier, by exchange": {"PBEsol": 0.024, "r²SCAN+rVV10": 0.085, "RPBE": 0.058}, "energy at the step's foot, from the terrace": {"PBEsol": -1.285, "r²SCAN+rVV10": -1.204, "RPBE": -1.026}, "adsorption energy at the step's foot": {"PBEsol": -6.157, "r²SCAN+rVV10": -5.316, "RPBE": -4.612}}, "agreement_between_methods": ["The barrier for hopping along the step's foot spans 0.101 eV among these 3 methods, or 15% of their mean size.", "The adsorption energy at the step's foot spans 1.545 eV among these 3 methods, or 29% of their mean size.", "Of descent by a hop and descent by exchange, descent by exchange is lower in PBEsol, r²SCAN+rVV10 and RPBE.", "They agree on the sign of each energy that more than one of them gives."], "rates_per_second": {"about": "At 25, 100, 250 and 400 °C, for crossing one copy of that saddle from the site that its barrier counts from, by transition-state theory with no tunnelling or recrossing. Every method takes PBEsol's prefactors, which treat the adatom alone, on a held slab, as a quantum harmonic oscillator. The prefactors haven't been checked against measurements, and an error of 0.1 eV in a barrier changes a rate 49-fold at 25 °C and 5.6-fold at 400 °C.", "hopping on the terrace": {"prefactor": "4.2e12, 4.2e12, 4.2e12, 4.2e12 (assumed to be that for hopping along the step's foot, so these rates may be tenfold off or more)", "note": "The barrier is under 3 kT from 250 °C in r²SCAN+rVV10 and RPBE, and from 400 °C in PBEsol. The motion is then no longer by separate hops, and the rate is only a scale.", "PBEsol": "2.0e10, 5.9e10, 2.0e11, 3.9e11", "r²SCAN+rVV10": "3.1e10, 8.3e10, 2.5e11, 4.7e11", "RPBE": "3.5e10, 9.1e10, 2.7e11, 5.0e11", "fastest_over_slowest": "1.7, 1.5, 1.4, 1.3"}, "hopping along the step's foot": {"prefactor": "4.2e12, 4.2e12, 4.2e12, 4.2e12 (from vibrations of 3.5, 4.0 and 5.4 THz at the site, and 3.4 and 5.5 THz across the saddle)", "PBEsol": "5.5e0, 1.3e3, 7.0e5, 2.3e7", "r²SCAN+rVV10": "3.4e1, 5.8e3, 2.0e6, 5.1e7", "RPBE": "2.8e2, 3.1e4, 6.6e6, 1.3e8", "fastest_over_slowest": "51, 23, 9.4, 5.7"}, "descending by a hop": {"prefactor": "2.4e12, 2.4e12, 2.4e12, 2.4e12 (from vibrations of 2.5, 3.8 and 5.5 THz at the site, and 3.7 and 5.8 THz across the saddle)", "PBEsol": "2.8e-5, 7.1e-2, 5.4e2, 7.6e4", "r²SCAN+rVV10": "7.3e-3, 6.1e0, 1.3e4, 9.0e5", "RPBE": "4.5e-1, 1.6e2, 1.4e5, 5.6e6", "fastest_over_slowest": "1.6e4, 2.3e3, 2.5e2, 73"}, "descending by exchange": {"prefactor": "4.2e12, 4.2e12, 4.2e12, 4.2e12 (assumed to be that for hopping along the step's foot, so these rates may be tenfold off or more)", "note": "The barrier is under 3 kT from 400 °C in PBEsol and r²SCAN+rVV10. The motion is then no longer by separate hops, and the rate is only a scale.", "PBEsol": "6.6e9, 2.4e10, 1.0e11, 2.4e11", "r²SCAN+rVV10": "2.0e10, 5.9e10, 2.0e11, 3.9e11", "RPBE": "4.0e9, 1.6e10, 7.9e10, 1.9e11", "fastest_over_slowest": "5.1, 3.7, 2.5, 2.1"}}, "sites_and_saddles_in_PBEsol": {"terrace site": {"nearest_neighbours_A": "1 Rh at 2.45, 1 Rh at 2.46, 1 Rh at 2.48", "distance_beyond_the_edge's_row_A": -3.84, "height_over_the_edge's_row_A": 1.95, "most_displaced_atom_of_the_slab": "Rh, by 0.06 Å", "adatom's_Bader_charge_e": 0.01, "adatom's_Hirshfeld_moment_muB": 0.0, "change_in_the_work_function_eV": -0.33, "atoms_around_the_adatom_A": "Rh 0.00 0.00 0.00; Rh -1.36 0.34 -2.01; Rh 1.37 0.36 -2.01; Rh 0.00 -1.91 -1.58; Rh 0.01 2.59 -2.51; Rh 2.67 -1.90 -1.60; Rh -2.69 -1.89 -1.60"}, "saddle on the terrace": {"energy_over_the_terrace_site_eV": 0.137, "nearest_neighbours_A": "1 Rh at 2.39, 1 Rh at 2.40", "distance_beyond_the_edge's_row_A": -3.41, "height_over_the_edge's_row_A": 1.89, "most_displaced_atom_of_the_slab": "Rh, by 0.16 Å", "adatom's_Bader_charge_e": 0.0, "adatom's_Hirshfeld_moment_muB": 0.0, "change_in_the_work_function_eV": -0.32, "adatom's_rough_share_of_the_motion_along_the_path": 0.96, "atoms_around_the_adatom_A": "Rh 0.00 0.00 0.00; Rh 0.72 0.86 -2.11; Rh -0.73 -1.58 -1.65; Rh -1.94 0.73 -2.01; Rh 1.96 -1.43 -1.59; Rh 0.68 -3.75 -1.18; Rh -0.64 3.03 -2.55; Rh -3.36 -1.46 -1.64; Rh 3.38 0.75 -2.08; Rh 0.70 -1.20 -3.90"}, "site at the brink": {"energy_over_the_terrace_site_eV": -0.004, "nearest_neighbours_A": "1 Rh at 2.45, 1 Rh at 2.46, 1 Sn at 2.50", "distance_beyond_the_edge's_row_A": -1.3, "height_over_the_edge's_row_A": 1.78, "most_displaced_atom_of_the_slab": "Sn, by 0.43 Å", "adatom's_Bader_charge_e": -0.16, "adatom's_Hirshfeld_moment_muB": 0.0, "change_in_the_work_function_eV": -0.29, "atoms_around_the_adatom_A": "Rh 0.00 0.00 0.00; Rh -1.37 0.66 -1.92; Rh 1.38 0.66 -1.92; Sn 0.01 -2.16 -1.26; Rh -2.64 -1.60 -1.47; Rh 2.65 -1.60 -1.47; Rh 0.00 2.87 -2.39; Rh -1.33 -1.37 -3.71; Rh 1.33 -1.37 -3.71"}, "saddle of the descent by a hop": {"energy_over_the_terrace_site_eV": 0.998, "nearest_neighbours_A": "1 Rh at 2.32, 1 Sn at 2.49", "distance_beyond_the_edge's_row_A": 0.99, "height_over_the_edge's_row_A": 1.79, "most_displaced_atom_of_the_slab": "Sn, by 0.16 Å", "adatom's_Bader_charge_e": -0.13, "adatom's_Hirshfeld_moment_muB": 0.46, "cell's_moment_muB": 0.78, "change_in_the_work_function_eV": -0.32, "adatom's_rough_share_of_the_motion_along_the_path": 0.97, "atoms_around_the_adatom_A": "Rh 0.00 0.00 0.00; Rh -1.11 0.62 -1.95; Sn 1.74 0.48 -1.72; Rh 0.25 2.85 -2.40; Rh -1.09 -1.41 -3.67; Sn -3.72 0.48 -1.73"}, "saddle of the descent by exchange": {"energy_over_the_terrace_site_eV": 0.161, "nearest_neighbours_A": "1 Rh at 2.44, 1 Sn at 2.51, 1 Rh at 2.54, 1 Rh at 2.70", "distance_beyond_the_edge's_row_A": -0.73, "height_over_the_edge's_row_A": 1.37, "most_displaced_atom_of_the_slab": "Sn, by 1.32 Å, with its neighbours 1 Rh at 2.50, 1 Rh at 2.51, 1 Rh at 2.60 Å", "adatom's_Bader_charge_e": -0.19, "adatom's_Hirshfeld_moment_muB": 0.0, "change_in_the_work_function_eV": -0.13, "adatom's_rough_share_of_the_motion_along_the_path": 0.41, "atoms_around_the_adatom_A": "Rh 0.00 0.00 0.00; Rh 1.15 1.34 -1.69; Sn -0.79 -2.25 -0.78; Rh -1.53 1.23 -1.62; Rh 2.25 -0.93 -1.17; Rh -3.00 -0.93 -1.16; Rh 1.13 -0.74 -3.45; Rh -1.53 -0.74 -3.39; Rh -0.21 3.52 -2.11"}, "site at the step's foot": {"energy_over_the_terrace_site_eV": -1.285, "nearest_neighbours_A": "1 Rh at 2.52, 1 Rh at 2.54, 1 Rh at 2.60, 1 Rh at 2.62, 1 Sn at 2.64", "distance_beyond_the_edge's_row_A": 2.3, "height_over_the_edge's_row_A": -0.09, "most_displaced_atom_of_the_slab": "Sn, by 0.12 Å", "adatom's_Bader_charge_e": -0.1, "adatom's_Hirshfeld_moment_muB": 0.0, "change_in_the_work_function_eV": -0.1, "atoms_around_the_adatom_A": "Rh 0.00 0.00 0.00; Rh -1.35 0.24 -2.12; Rh 1.36 0.23 -2.13; Rh -1.31 2.22 -0.37; Rh 0.00 -2.01 -1.68; Sn 1.42 2.22 -0.07; Rh 0.02 2.52 -2.62; Rh -2.66 -2.02 -1.72; Rh 2.70 -2.02 -1.72"}, "saddle along the step's foot": {"energy_over_the_terrace_site_eV": -0.582, "nearest_neighbours_A": "1 Rh at 2.41, 1 Rh at 2.54, 1 Sn at 2.67, 1 Rh at 2.75", "distance_beyond_the_edge's_row_A": 2.79, "height_over_the_edge's_row_A": -0.18, "most_displaced_atom_of_the_slab": "Rh, by 0.15 Å", "adatom's_Bader_charge_e": -0.09, "adatom's_Hirshfeld_moment_muB": 0.0, "change_in_the_work_function_eV": -0.11, "adatom's_rough_share_of_the_motion_along_the_path": 0.93, "atoms_around_the_adatom_A": "Rh 0.00 0.00 0.00; Rh 0.29 0.77 -2.27; Rh -1.08 -1.53 -1.71; Sn 0.28 2.66 -0.10; Rh 1.59 -1.49 -1.67; Rh -2.38 0.73 -2.07; Rh -2.39 2.75 -0.37; Rh 2.96 0.74 -2.11; Rh 0.28 -3.79 -1.27; Rh 2.96 2.76 -0.37; Rh -1.06 3.02 -2.62"}}, "clean_surface": {"work_function_eV": {"PBEsol": 4.98, "r²SCAN+rVV10": 4.97, "RPBE": 4.7}, "largest_Hirshfeld_moment_of_an_atom_muB": {"PBEsol": 0.0, "r²SCAN+rVV10": 0.75, "RPBE": 0.0}}, "free_atom": {"moment_muB": {"PBEsol": 3.0, "r²SCAN+rVV10": 3.0, "RPBE": 3.0}}, "notes_on_the_results": {"doubts": ["The clean slab is magnetic in r²SCAN+rVV10 (up to 0.75 μB on an atom), but not in PBEsol and RPBE. That magnetism may be an error of the functional, which its values then carry."]}, "run_times": ["r²SCAN+rVV10 relaxation of a bulk metal in the DFT code (1 atoms): 9 s on 8 vCPUs (AMD EPYC).", "r²SCAN+rVV10 relaxation of a clean slab (80 atoms): 3,343 s on 16 vCPUs (AMD EPYC).", "PBEsol relaxation of a bulk metal in the DFT code (1 atoms): 8 s on 8 vCPUs (AMD EPYC).", "PBEsol relaxation of a clean slab, 2 runs (80 atoms): 173 to 588 s each on 16 vCPUs (AMD EPYC).", "search for sites and paths on the learned potential PET-MAD-S v1.6.0 (81 atoms): 996 s on 8 vCPUs (AMD EPYC).", "PBEsol single points that steer the search in the DFT code, 10 runs (81 atoms): 210 to 350 s each on 16 vCPUs (AMD EPYC, Intel Xeon).", "search for sites and paths on the learned potential PET-MAD-S v1.6.0, corrected to the DFT points so far, 6 runs (81 atoms): 293 to 802 s each on 8 vCPUs (AMD EPYC, Intel Xeon).", "PBEsol points that settle a minimum, and its search for lower states, in the DFT code, 6 runs (81 atoms): 417 to 1,104 s each on 16 vCPUs (AMD EPYC, Intel Xeon).", "PBEsol points that settle a saddle, and its search for lower states, in the DFT code, 6 runs (81 atoms): 505 to 1,508 s each on 16 vCPUs (AMD EPYC, Intel Xeon).", "PBEsol single point of a clean slab, with the search for lower states, in the DFT code (80 atoms): 485 s on 16 vCPUs (AMD EPYC).", "PBEsol states of a free atom in the DFT code (1 atoms): 15 s on 8 vCPUs (AMD EPYC).", "PBEsol single points for the adatom's vibrations in the DFT code, 6 runs (81 atoms): 155 to 552 s each on 16 vCPUs (AMD EPYC, Intel Xeon).", "r²SCAN+rVV10 single point of a clean slab, with the search for lower states, in the DFT code (80 atoms): 1,222 s on 16 vCPUs (Intel Xeon).", "r²SCAN+rVV10 states of a free atom in the DFT code (1 atoms): 35 s on 8 vCPUs (AMD EPYC).", "r²SCAN+rVV10 points that settle a minimum, and its search for lower states, in the DFT code, 3 runs (81 atoms): 932 to 2,260 s each on 16 vCPUs (AMD EPYC, Intel Xeon).", "r²SCAN+rVV10 points that settle a saddle, and its search for lower states, in the DFT code, 6 runs (81 atoms): 839 to 2,139 s each on 16 vCPUs (AMD EPYC, Intel Xeon).", "RPBE relaxation of a bulk metal in the DFT code (1 atoms): 8 s on 8 vCPUs (AMD EPYC).", "RPBE relaxation of a clean slab, 2 runs (80 atoms): 152 to 720 s each on 16 vCPUs (Intel Xeon).", "RPBE single point of a clean slab, with the search for lower states, in the DFT code (80 atoms): 330 s on 16 vCPUs (AMD EPYC).", "RPBE states of a free atom in the DFT code (1 atoms): 13 s on 8 vCPUs (AMD EPYC).", "RPBE points that settle a minimum, and its search for lower states, in the DFT code, 3 runs (81 atoms): 497 to 805 s each on 16 vCPUs (AMD EPYC, Intel Xeon).", "RPBE points that settle a saddle, and its search for lower states, in the DFT code, 6 runs (81 atoms): 405 to 765 s each on 16 vCPUs (AMD EPYC, Intel Xeon).", "r²SCAN+rVV10 points that settle a minimum, and its search for lower states, in the DFT code, 2 runs (81 atoms): 53 to 58 s each on one H100.", "RPBE points that settle a minimum, and its search for lower states, in the DFT code, 2 runs (81 atoms): 35 to 45 s each on one H100."]}